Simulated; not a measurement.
{"formula": "SrYMnS4", "space_group": "P-1", "property": "magnetic ordering temperature, exchange couplings and magnons", "method": {"name": "r²SCAN linear response, with a classical Monte Carlo", "program": "The DFT code and UppASD 6.0.2", "known_error": "On insulators it came within a fifth of the measured ordering temperature for 10 of 16 in our first test, but within a quarter for only 3 of 11 in a second, where it gave 0.5 to 5 times the measured one."}, "notes": ["These values belong to the calculated collinear order, which may well not be the real one, and another order would have others.", "The spins are turned slightly, with all the electrons free to relax, and the energy is mapped on E = −Σ J e·e over pairs of unit vectors, so a positive J favours parallel spins.", "The response is on a k-mesh of 48 points, with 292 empty bands and a smearing of 0.05 eV.", "The model leaves out anisotropy, which can hold a collinear order against a small gain.", "The Curie–Weiss temperature is much rougher than an ordering temperature, and can have the wrong sign where couplings compete.", "A coupling's neighbours are the number of such pairs that an atom of its first site has, on average.", "With the same couplings, quantum spins S would have mean-field and Curie–Weiss temperatures (S + 1)/S times as large as these classical ones.", "For Cr, Mn, Fe and Ni, r²SCAN's couplings are about 1.1 to 1.7 times too strong (judging by Alaei et al., arXiv:2504.15764). Classical spins order too low, which partly hides that in the temperature.", "The remaining notes are on the crystal's structure and ground state.", "r²SCAN can choose the wrong magnetic order, or give one to a crystal that really has none."], "caution": "Some of these results are doubtful; see the notes after them.", "structure": {"cell": {"a": 6.469, "b": 6.783, "c": 7.981, "alpha": 105.34, "beta": 91.59, "gamma": 103.15}, "sites": [["Sr", "2i", 0.2032, 0.2756, 0.4493], ["Y", "2i", 0.188, 0.2804, 0.9423], ["Mn", "2i", 0.3569, 0.7982, 0.8302], ["S", "2i", 0.0328, 0.5406, 0.7792], ["S", "2i", 0.2321, 0.9785, 0.6529], ["S", "2i", 0.2711, 0.9849, 0.112], ["S", "2i", 0.4938, 0.4932, 0.2179]], "relaxed_in": "r²SCAN", "starting_structure": "a calculated one from the Alexandria database"}, "values": {"neel_temperature_K": null, "mean_field_temperature_K": null, "curie_weiss_temperature_K": -131, "model_keeps_the_order": false, "magnon_bandwidth_meV": null, "mean_spins_with_what_they_induce_μB": {"Mn": 3.95}, "chief_couplings": [{"pair": "Mn–Mn", "distance_Å": 3.43, "neighbours": 1, "spins": "opposed", "J_meV": -28.4}, {"pair": "Mn–Mn", "distance_Å": 6.22, "neighbours": 1, "spins": "opposed", "J_meV": -1.2}, {"pair": "Mn–Mn", "distance_Å": 6.47, "neighbours": 2, "spins": "parallel", "J_meV": -1.5}, {"pair": "Mn–Mn", "distance_Å": 6.78, "neighbours": 2, "spins": "parallel", "J_meV": -0.6}, {"pair": "Mn–Mn", "distance_Å": 8.28, "neighbours": 1, "spins": "opposed", "J_meV": -0.3}, {"pair": "Mn–Mn", "distance_Å": 8.28, "neighbours": 1, "spins": "opposed", "J_meV": 0.1}]}, "ground_state": {"method": "r²SCAN", "program": "dft", "energy_above_hull_meV_per_atom": 86, "magnetic_order": "antiferromagnetic"}, "notes_on_the_results": {"notes": ["In this calculation it is an insulator.", "All of one atom's couplings add up to: Mn +27.2 meV. In such a sum each counts as positive where it favours this order. The model fades them out between 7 and 14 Å, and each sum is of the faded ones, though the chief couplings are given whole. In the model, parallel spins lie 31 meV per spin above this order, with the structure held.", "Cooled in UppASD, the model ends in another collinear order, 2.1 meV per spin below this order. That gain is 13.6% of the cooled state's energy. In that state the Mn–Mn pairs at 6.22 Å that are opposed in this order have a mean cosine of +1.00, and the Mn–Mn pairs at 6.47 Å that are parallel in this order have a mean cosine of −1.00.", "In a classical Monte Carlo (UppASD) the cooled state orders at 16 K, against 122 K in mean field. Since that state isn't the collinear order that was calculated, neither of its temperatures is given as a value. Couplings from small turns may not hold so far from the calculated order, so they suggest only that turning some spins would lower it.", "The remaining notes are on the crystal's structure and ground state.", "The crystal's relaxation began in space group P2_1/m with 14 atoms in the primitive cell, and didn't keep that symmetry.", "Against the structure on which the magnetic orders were first compared, the lowest one's relaxation strains the crystal by up to 13.9% and shifts atoms by up to 0.69 Å.", "Without a U, the gap in r²SCAN of a compound with moments on an open d shell can be several times too narrow."]}, "run_times": {"this_property": ["r²SCAN single point (28 atoms, 24 k-points, spin-polarised, light settings): 28 s on 16 vCPUs (Intel Xeon).", "r²SCAN single point with exchange couplings (28 atoms, 48 k-points, spin-polarised): 15 min on 32 vCPUs (Intel Xeon).", "UppASD, classical Heisenberg Monte Carlo temperature scan with the model's ground state (4 spins and 146 couplings per cell, supercells of some thousands of spins): 31 s on 16 vCPUs (AMD EPYC).", "Together these used 8.2 vCPU-hours."]}}